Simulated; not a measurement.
{"formula": "Rb4ZnH6", "space_group": "Cm", "property": "band gap", "method": {"name": "HSE06, without phonons or spin–orbit coupling, but for the values that name the coupling", "program": "dft", "known_error": "In our tests on crystals other than halides to which it gave 4 to 6 eV, HSE06 missed 14 measured band gaps by 0.4 eV on average, nearly always too narrow, and 28 edges of absorption by as much, either way."}, "notes": ["HSE06's band edges were sought on its k-mesh, at points where the ground state's bands lie at or near their edges, and where its own levels pointed to a narrower gap. So a place that symmetry doesn't fix is usually taken from those bands, and is only rough.", "Coordinates of k are in the reciprocal axes of the conventional cell."], "structure": {"cell": {"a": 12.063, "b": 5.874, "c": 8.271, "beta": 121.17}, "sites": [["Rb", "2a", 0, 0, 0], ["Rb", "2a", 0.2058, 0, 0.7104], ["Rb", "2a", 0.4184, 0, 0.4814], ["Rb", "2a", 0.7304, 0, 0.1119], ["Zn", "2a", 0.729, 0, 0.5053], ["H", "2a", 0.2538, 0, 0.0793], ["H", "2a", 0.4757, 0, 0.8593], ["H", "2a", 0.7257, 0, 0.7043], ["H", "2a", 0.8807, 0, 0.5491], ["H", "4b", 0.1561, 0.27, 0.3823]], "relaxed_in": "r²SCAN", "starting_structure": "a calculated one from the Alexandria database"}, "values": {"band_gap_eV": 4.11, "gap_type": "indirect", "valence_top_at": "near k = (0, 0.35, 0)", "conduction_bottom_at": "near k = (0.67, 0.38, −0.37)", "least_direct_gap_eV": 4.2, "least_direct_gap_at": "zone-boundary point k = (0.5, 0.5, 0)", "band_gap_with_spin_orbit_eV": 4.1}, "ground_state": {"method": "r²SCAN", "program": "dft", "energy_above_hull_meV_per_atom": 55, "band_gap_eV": 3.54, "magnetic_order": "none"}, "notes_on_the_results": {"notes": ["The gap with spin–orbit coupling is HSE06's, less the 0.01 eV that the coupling takes from the gap in r²SCAN on this structure.", "The remaining notes are on the crystal's structure and ground state.", "The crystal's relaxation began in space group Cc with 22 atoms in the primitive cell, and ended within 0.03 Å of the higher symmetry of space group Cm."]}, "run_times": {"this_property": ["HSE06 single point with band energies (11 atoms, 30 k-points, bands at 8 k-points): 22 s on 16 vCPUs (Intel Xeon).", "r²SCAN+SOC single point with band energies (11 atoms, 45 k-points, with a search for the band edges over many further k-points): 39 s on 16 vCPUs (Intel Xeon).", "Together these used 16 vCPU-minutes.", "Of these, the runs added for a study of the band edges with spin–orbit coupling (methods run: r²SCAN+SOC) used 10 vCPU-minutes.", "A calculation may also rest on runs that weren't added for it."]}}